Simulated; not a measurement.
{"material": "Os(0001) on Pt₂Si(112) (ThH₂ structure)", "family": "metal films on silicides and a germanide", "design": {"metal": "Os(0001)", "substrate": "Pt2Si(112)"}, "interface": "Os(0001) on Pt₂Si(112) (ThH₂ structure)", "metal_structure": "hcp", "model": "A clean film on a clean face, at 0 K. It is strained to a common cell with at least six of its atoms to a layer, and never to a smaller one or a multiple of that, even where the two lattices match, so it usually meets the face at many different sites. The work of adhesion is the work to part them, or twice the metal's surface energy if that is less. The contact angle follows from it by the Young–Dupré equation.", "method": "r²SCAN+rVV10 with PAW at 450 eV, in the DFT code. The learned potential PET-MAD searched for the face's reconstruction and the film's placing, and DFT relaxed the lowest that it found, with the ceramic's lower half held and the film's outer layers rigid. There is no dipole correction. Each material's crystal and surface energy, and an insulator's band edges, were calculated once beforehand, and aren't among this design's timed runs.", "check_against_measurements": {"summary": "No measurement of wetting was found for these crystals, so the values are unchecked. On insulating oxides and halides, the same method's changes were 0.73 J/m² off, against 0.84 for predicting none.", "properties": {}}, "work_of_adhesion_J_per_m2": 3.86, "work_to_part_J_per_m2": 3.86, "work_to_part_before_sides_relax_J_per_m2": 4.26, "work_to_part_by_PET_MAD_J_per_m2": 3.06, "given_back_as_sides_relax_J_per_m2": {"film": 0.07, "ceramic": 0.33}, "contact_angle_degrees": 87, "metal_surface_energy_J_per_m2": 3.64, "ceramic_surface_energy_mean_of_both_faces_J_per_m2": 1.81, "first_layer_above_highest_ceramic_atom_angstrom": 2.06, "first_layer_to_nearest_ceramic_atom": {"Os–Si": {"least_angstrom": 2.42, "mean_angstrom": 2.87, "film_atoms": 11, "film_atoms_near_the_least": 6, "near_means_within_angstrom": 0.35}, "Os–Pt": {"least_angstrom": 2.59, "mean_angstrom": 2.74, "film_atoms": 11, "film_atoms_near_the_least": 11, "near_means_within_angstrom": 0.35}}, "in_the_top_angstrom_of_a_cell_of_the_bare_face": "1 Si and 2 Pt", "area_angstrom2": 67.9, "film_principal_strains": [0.0038, -0.0476], "angle_as_laid_between_film_shortest_in_plane_bond_and_face_shortest_repeat_degrees": 11.1, "k_mesh": [4, 3, 1], "crystals": ["Pt₂Si is indexed in I4/mmm, with a = 3.935 Å, c = 5.933 Å, as DFT relaxed it. It started from the Crystallography Open Database's entry 1539010, which PET-MAD relaxed first."], "structure_relaxed_by_PET_MAD": {"cell_angstrom": [[-5.564, 4.067, 0.0], [-5.564, -8.134, 0.0], [0.0, 0.0, 28.014]], "elements": ["Si", "Si", "Si", "Pt", "Pt", "Pt", "Pt", "Pt", "Pt", "Si", "Si", "Si", "Pt", "Pt", "Pt", "Pt", "Pt", "Pt", "Si", "Si", "Si", "Pt", "Pt", "Pt", "Pt", "Pt", "Pt", "Pt", "Pt", "Pt", "Pt", "Pt", "Pt", "Si", "Si", "Si", "Pt", "Pt", "Pt", "Pt", "Pt", "Pt", "Si", "Si", "Si", "Os", "Os", "Os", "Os", "Os", "Os", "Os", "Os", "Os", "Os", "Os", "Os", "Os", "Os", "Os", "Os", "Os", "Os", "Os", "Os", "Os", "Os", "Os", "Os", "Os", "Os", "Os", "Os", "Os", "Os", "Os", "Os", "Os", "Os", "Os", "Os", "Os", "Os", "Os", "Os", "Os", "Os", "Os", "Os"], "positions_angstrom": [[-8.349, -1.645, 5.5], [-8.349, -5.712, 5.5], [-2.785, -1.645, 5.5], [-9.694, -3.678, 5.642], [-4.129, 0.389, 5.642], [-4.129, -3.678, 5.642], [-7.008, -3.678, 5.645], [-1.443, 0.389, 5.645], [-7.008, 0.389, 5.645], [-5.566, -3.677, 7.542], [-5.566, -7.744, 7.542], [-5.566, 0.39, 7.542], [-6.951, -1.644, 7.583], [-6.951, -5.711, 7.583], [-1.387, -1.644, 7.583], [-4.179, -5.71, 7.583], [-4.179, 2.424, 7.583], [-4.179, -1.644, 7.583], [-8.346, -1.643, 9.574], [-8.346, -5.71, 9.574], [-2.782, -1.643, 9.574], [-9.738, -3.676, 9.574], [-4.173, 0.391, 9.574], [-4.173, -3.676, 9.574], [-6.955, -3.676, 9.574], [-1.391, 0.391, 9.574], [-6.955, 0.391, 9.574], [-6.943, -1.637, 11.606], [-6.964, -5.757, 11.623], [-1.391, -1.613, 11.535], [-4.174, -5.745, 11.535], [-4.16, 2.466, 11.625], [-4.179, -1.638, 11.614], [-5.581, -3.703, 11.608], [-5.567, -7.747, 11.672], [-5.553, 0.426, 11.62], [-9.701, -3.522, 13.647], [-4.272, 0.514, 13.659], [-4.142, -3.869, 13.542], [-6.874, -3.783, 13.645], [-1.434, 0.213, 13.655], [-7.017, 0.6, 13.553], [-8.073, -1.623, 13.747], [-8.324, -5.719, 13.734], [-3.131, -1.661, 13.818], [-4.548, -0.756, 16.012], [-1.945, -1.474, 15.926], [-5.056, 1.834, 16.01], [-6.575, -2.563, 16.011], [-4.055, -3.294, 16.066], [-7.07, -0.028, 16.068], [-8.611, -4.439, 15.958], [-6.058, -5.132, 16.013], [-9.134, -1.83, 15.927], [-8.085, -7.01, 15.964], [-5.556, -7.747, 16.013], [-6.033, -1.128, 18.183], [-3.487, -1.846, 18.152], [-6.543, 1.467, 18.146], [-8.079, -2.96, 18.111], [-5.549, -3.714, 18.141], [-3.017, -4.46, 18.151], [-10.088, -4.821, 18.133], [-7.56, -5.559, 18.122], [-5.035, -6.301, 18.167], [-4.018, 0.725, 18.132], [-7.061, -8.149, 18.149], [-4.533, -0.744, 20.359], [-2.004, -1.484, 20.359], [-5.039, 1.844, 20.359], [-6.556, -2.593, 20.359], [-4.027, -3.332, 20.359], [-7.062, -0.005, 20.359], [-8.58, -4.442, 20.359], [-6.05, -5.181, 20.359], [-9.086, -1.854, 20.359], [-8.074, -7.03, 20.359], [-5.545, -7.769, 20.359], [-6.05, -1.114, 22.514], [-3.521, -1.854, 22.514], [-6.556, 1.474, 22.514], [-8.074, -2.963, 22.514], [-5.545, -3.702, 22.514], [-3.015, -4.442, 22.514], [-10.097, -4.811, 22.514], [-7.568, -5.551, 22.514], [-5.039, -6.29, 22.514], [-4.027, 0.734, 22.514], [-7.062, -8.139, 22.514]]}, "structure_relaxed_by_DFT": {"cell_angstrom": [[-5.564, 4.067, 0.0], [-5.564, -8.134, 0.0], [0.0, 0.0, 28.014]], "elements": ["Si", "Si", "Si", "Pt", "Pt", "Pt", "Pt", "Pt", "Pt", "Si", "Si", "Si", "Pt", "Pt", "Pt", "Pt", "Pt", "Pt", "Si", "Si", "Si", "Pt", "Pt", "Pt", "Pt", "Pt", "Pt", "Pt", "Pt", "Pt", "Pt", "Pt", "Pt", "Si", "Si", "Si", "Pt", "Pt", "Pt", "Pt", "Pt", "Pt", "Si", "Si", "Si", "Os", "Os", "Os", "Os", "Os", "Os", "Os", "Os", "Os", "Os", "Os", "Os", "Os", "Os", "Os", "Os", "Os", "Os", "Os", "Os", "Os", "Os", "Os", "Os", "Os", "Os", "Os", "Os", "Os", "Os", "Os", "Os", "Os", "Os", "Os", "Os", "Os", "Os", "Os", "Os", "Os", "Os", "Os", "Os"], "positions_angstrom": [[-8.349, -1.645, 5.5], [-8.349, -5.712, 5.5], [-2.785, -1.645, 5.5], [-9.694, -3.678, 5.642], [-4.129, 0.389, 5.642], [-4.129, -3.678, 5.642], [-7.008, -3.678, 5.645], [-1.443, 0.389, 5.645], [-7.008, 0.389, 5.645], [-5.566, -3.677, 7.542], [-5.566, -7.744, 7.542], [-5.566, 0.39, 7.542], [-6.951, -1.644, 7.583], [-6.951, -5.711, 7.583], [-1.387, -1.644, 7.583], [-4.179, -5.71, 7.583], [-4.179, 2.424, 7.583], [-4.179, -1.644, 7.583], [-8.346, -1.643, 9.574], [-8.346, -5.71, 9.574], [-2.782, -1.643, 9.574], [-9.738, -3.676, 9.574], [-4.173, 0.391, 9.574], [-4.173, -3.676, 9.574], [-6.955, -3.676, 9.574], [-1.391, 0.391, 9.574], [-6.955, 0.391, 9.574], [-6.953, -1.631, 11.62], [-6.968, -5.759, 11.613], [-1.373, -1.608, 11.499], [-4.184, -5.746, 11.504], [-4.157, 2.474, 11.619], [-4.158, -1.652, 11.634], [-5.569, -3.694, 11.582], [-5.566, -7.745, 11.655], [-5.557, 0.411, 11.588], [-9.659, -3.484, 13.594], [-4.294, 0.533, 13.614], [-4.138, -3.96, 13.52], [-6.865, -3.809, 13.605], [-1.478, 0.194, 13.594], [-7.038, 0.674, 13.509], [-7.9, -1.594, 13.822], [-8.339, -5.72, 13.712], [-3.294, -1.697, 13.892], [-4.548, -0.731, 15.979], [-1.934, -1.457, 15.879], [-5.058, 1.833, 15.96], [-6.578, -2.569, 15.973], [-4.061, -3.292, 16.022], [-7.068, -0.013, 16.017], [-8.609, -4.424, 15.929], [-6.046, -5.115, 15.962], [-9.14, -1.821, 15.887], [-8.088, -7.004, 15.93], [-5.555, -7.749, 15.943], [-6.05, -1.118, 18.116], [-3.502, -1.839, 18.104], [-6.558, 1.473, 18.087], [-8.082, -2.956, 18.074], [-5.552, -3.702, 18.089], [-3.022, -4.442, 18.1], [-10.101, -4.802, 18.076], [-7.568, -5.551, 18.071], [-5.045, -6.302, 18.1], [-4.024, 0.74, 18.092], [-7.063, -8.132, 18.09], [-4.543, -0.731, 20.262], [-2.013, -1.47, 20.262], [-5.048, 1.857, 20.262], [-6.566, -2.58, 20.262], [-4.037, -3.319, 20.262], [-7.072, 0.009, 20.262], [-8.589, -4.428, 20.262], [-6.06, -5.168, 20.262], [-9.095, -1.84, 20.262], [-8.084, -7.016, 20.262], [-5.554, -7.756, 20.262], [-6.06, -1.101, 22.418], [-3.531, -1.84, 22.418], [-6.566, 1.488, 22.418], [-8.084, -2.949, 22.418], [-5.554, -3.689, 22.418], [-3.025, -4.428, 22.418], [-10.107, -4.798, 22.418], [-7.578, -5.537, 22.418], [-5.048, -6.277, 22.418], [-4.037, 0.748, 22.418], [-7.072, -8.125, 22.418]]}, "notes_on_the_results": {"warnings": ["The ceramic's top, from which the height is taken, is at its highest Si, and 0.24 Å above the bare face's. Of the atoms in its outer 1 Å, 2 of 3 Si have risen by 0.18 to 0.24 Å and 1 of 6 Pt has risen by 0.10 Å. The rest have kept their heights within 0.1 Å.", "The ceramic itself would cleave for less than the work of adhesion, at 3.62 J/m²."]}, "run_times": ["search of a film's placings with PET-MAD (89 atoms): 85 s on 16 vCPUs (AMD EPYC).", "r²SCAN+rVV10 relaxation of a slab, 5 runs (44 to 89 atoms): 54 to 546 s each on 16 vCPUs (AMD EPYC, Intel Xeon)."]}